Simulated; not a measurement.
{"formula": "Sm3InS6", "space_group": "Pnnm", "property": "electric field gradients and quadrupole couplings", "method": {"name": "r²SCAN", "program": "our DFT code", "known_error": "In our tests on 74 crystals, 83 quadrupole couplings of various elements lay typically 10% from the measured ones, and within 25% four times in five, though small ones can be far off."}, "notes": ["The gradients are for atoms at rest. Vzz is the tensor's principal value of largest size. A coupling is the size of eQVzz/h, for the isotope's tabulated quadrupole moment Q (Stone, IAEA, INDC(NDS)-0833, 2021). A site's number counts its element's sites in the structure's order.", "Spin–orbit coupling is left out, which can move the gradients at and beside In. In our tests it moved some heavy elements' by next to nothing, and Bi's in Bi₂Se₃ by over half.", "Any hyperfine field from the 4f moments of Sm is left out.", "The remaining notes are on the crystal's structure and ground state.", "Sm is calculated as trivalent, with its 4f electrons held in the core, so their moment and levels are left out. Its PAW file is pslibrary's, regenerated with an added f projector that was set by agreement with VASP.", "Sm's empty 4f level may really lie below the conduction band, and narrow the gap.", "The gap in r²SCAN is typically 20 to 30% too narrow, by our tests."], "caution": "Some of these results are doubtful; see the notes after them.", "structure": {"cell": {"a": 13.709, "b": 16.65, "c": 3.918}, "sites": [["Sm", "4g", 0.2482, 0.1059, 0], ["Sm", "4g", 0.311, 0.8538, 0], ["Sm", "4g", 0.4597, 0.2768, 0], ["In", "2a", 0, 0, 0], ["In", "2c", 0, 0.5, 0], ["S", "4g", 0.1114, 0.2528, 0], ["S", "4g", 0.1121, 0.885, 0], ["S", "4g", 0.182, 0.7135, 0], ["S", "4g", 0.1896, 0.4801, 0], ["S", "4g", 0.4054, 0.584, 0], ["S", "4g", 0.4794, 0.1034, 0]], "relaxed_in": "r²SCAN", "starting_structure": "a measured one from the Crystallography Open Database"}, "values": {"sites": {"Sm1": {"Vzz_1e21_V_per_m2": null}, "Sm2": {"Vzz_1e21_V_per_m2": null}, "Sm3": {"Vzz_1e21_V_per_m2": null}, "In1": {"Vzz_1e21_V_per_m2": -17.6, "asymmetry": 0.04, "Vzz_axis": "towards a neighbouring S", "isotope": "115In", "quadrupole_coupling_size_MHz": 329, "highest_NQR_line_MHz": 54.8}, "In2": {"Vzz_1e21_V_per_m2": 1.72, "asymmetry": 0.53, "Vzz_axis": "at 50° to its shortest bond (to S)", "isotope": "115In", "quadrupole_coupling_size_MHz": 32.1, "highest_NQR_line_MHz": 5.22}, "S1": {"Vzz_1e21_V_per_m2": -2.24, "asymmetry": 0.21, "isotope": "33S", "quadrupole_coupling_size_MHz": 3.76, "highest_NQR_line_MHz": 1.9}, "S2": {"Vzz_1e21_V_per_m2": 6.28, "asymmetry": 0.12, "isotope": "33S", "quadrupole_coupling_size_MHz": 10.5, "highest_NQR_line_MHz": 5.28}, "S3": {"Vzz_1e21_V_per_m2": -2.15, "asymmetry": 0.72, "isotope": "33S", "quadrupole_coupling_size_MHz": 3.61, "highest_NQR_line_MHz": 1.95}, "S4": {"Vzz_1e21_V_per_m2": 0.82, "asymmetry": 0.83, "isotope": "33S", "quadrupole_coupling_size_MHz": 1.38, "highest_NQR_line_MHz": 0.764}, "S5": {"Vzz_1e21_V_per_m2": -4.85, "asymmetry": 0.51, "isotope": "33S", "quadrupole_coupling_size_MHz": 8.15, "highest_NQR_line_MHz": 4.25}, "S6": {"Vzz_1e21_V_per_m2": -2.85, "asymmetry": 0.68, "isotope": "33S", "quadrupole_coupling_size_MHz": 4.79, "highest_NQR_line_MHz": 2.57}}}, "ground_state": {"method": "r²SCAN", "program": "our DFT code", "energy_above_hull_meV_per_atom": 0, "magnetic_order_without_4f_moments": "none"}, "notes_on_the_results": {"notes": ["In 10²¹ V/m², Vzz comes out as −7.95 (asymmetry 0.35) at Sm1, −7.62 (asymmetry 0.43) at Sm2 and +6.17 (asymmetry 0.56) at Sm3. That isn't given as a value, since the 4f electrons are frozen as a round shell, which leaves out their own gradient.", "By Löwdin's projections, In1's p orbital along the axis of Vzz holds 0.57 electrons, and the two across it 0.50 each on average; In2's p orbital along the axis of Vzz holds 0.53 electrons, and the two across it 0.54 each on average. These counts move charge from anions to cations, so they compare only between sites with like neighbours, and to about 0.03 electron. In our tests an imbalance of under 0.2 electron followed the gradient poorly.", "Where the asymmetry is near 1, Vzz's sign and axis say little."]}, "run_times": {"this_property": ["Our DFT code, r²SCAN single point with electric field gradients (40 atoms, 60 k-points): 24 s on 16 vCPUs (AMD EPYC).", "Our DFT code, r²SCAN single point (40 atoms, 60 k-points): 37 s on 16 vCPUs (AMD EPYC).", "Together these used 16 vCPU-minutes."]}}